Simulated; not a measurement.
{"formula": "Na2Ag2PaTe4", "space_group": "C2/m", "property": "Bader charges", "method": {"name": "r²SCAN+rVV10, with Bader's analysis of the density", "program": "our DFT code", "known_error": "In our tests on over 100 crystals, our DFT code's and VASP's mean charges of an element differed by 0.01 e in the median, and by about 0.3 e at most, in perchlorates, where our DFT code's match a calculation with all the electrons."}, "notes": ["Sites are numbered by element in the order of the structure's list, and are given only where an element's atoms differ by 0.05 e or more.", "A Bader charge is not an oxidation state: in a salt it's usually smaller, and in an alloy it also counts how the atoms share the space.", "Our own script averages the atoms' charges, and gives any maximum of the density on a bond between two like atoms of a non-metal or metalloid to those atoms.", "The values leave out spin–orbit coupling.", "The remaining notes are on the crystal's structure and ground state.", "Few compounds of Pa have been made, so a missing competing phase is likelier than usual.", "A partly filled 5f shell has several states in r²SCAN, and a calculation can end in one that is up to 0.1 eV per atom above the lowest, with another gap and another ranking of the magnetic orders.", "With moments on an open 5f shell, the gap in r²SCAN+rVV10 was typically one to two thirds of HSE06's in our tests, both without spin–orbit coupling, which may narrow them.", "With spin–orbit coupling a gap in r²SCAN+rVV10 is usually too narrow, so it needn't be nearer the real one than the gap without.", "r²SCAN+rVV10 can choose the wrong magnetic order, or give one to a crystal that really has none."], "caution": "The crystal's structure or ground state is in some doubt; see the notes after the results.", "structure": {"cell": {"a": 15.883, "b": 4.419, "c": 8.164, "beta": 115.02}, "sites": [["Na", "4i", 0.1337, 0, 0.5703], ["Ag", "4i", 0.3118, 0, 0.002], ["Pa", "2a", 0, 0, 0], ["Te", "4i", 0.2126, 0, 0.2338], ["Te", "4i", 0.5034, 0, 0.7368]], "relaxed_in": "r²SCAN+rVV10", "starting_structure": "a calculated one from the Alexandria database"}, "values": {"mean_charges_e": {"Na": 0.86, "Ag": 0.06, "Pa": 1.89, "Te": -0.93}, "charges_of_unlike_sites_e": {"Te1": -0.83, "Te2": -1.03}, "mean_basin_volumes_Å3": {"Na": 10.7, "Ag": 21.7, "Pa": 22.9, "Te": 43.0}}, "ground_state": {"method": "r²SCAN+rVV10", "program": "our DFT code", "energy_above_hull_meV_per_atom": 7, "magnetic_order": "antiferromagnetic"}, "notes_on_the_results": {"notes": ["The remaining notes are on the crystal's structure and ground state.", "The ground state's moments on protactinium are the spins alone, without the orbital moments that spin–orbit coupling brings. The real moments on protactinium, and their order, may be quite different, or they may vanish.", "The ground state's band edges weren't searched for again with spin–orbit coupling, so its gap with that may be too wide."]}, "run_times": {"this_property": ["Our DFT code, r²SCAN+rVV10 single point with Bader charges (18 atoms, 96 k-points, spin-polarised): 13 min on 32 vCPUs (Intel Xeon)."]}}